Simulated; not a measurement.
{"material": "amorphous SiO₂/largely crystalline HfO₂ with an oxide layer of Bi, at 10.9×10¹⁴ cations/cm²", "family": "thinner and thicker dipole layers between amorphous silica and largely crystalline hafnia", "design": {"dopant": "Bi", "codopant": null, "share": 50, "cations": 12}, "added_cations_1e14_per_cm2": {"Bi": 10.88}, "method": "Learned potentials made this structure. NEP89 quenched the two films, and PET-MAD relaxed them, and then, with every mass set to 25 u, melted the middle of the stack at 5000 K, held it at 3200 K for 4.5 ps, cooled it to 1400 K in 9 ps and then to 100 K, and relaxed it. r²SCAN at 500 eV (PAW, Γ point, dipole correction) then relaxed it for up to 12 steps, towards 0.12 eV/Å. Atoms tagged 0 stayed where the potentials put them, and those tagged 2 moved as one body. The undoped stacks' and crystalline oxides' values were calculated beforehand in the DFT code, with the same PAW files. A threshold shift is the vacuum step of a blank, which is the same stack with a layer of HfO₂, less this stack's. The blank's layer has as many cations as this one. What HSE06 adds to the blank is taken from a blank with eight. No cell was tested for whether bonds still join the silica to the hafnia.", "check_against_measurements": "At this dose the method failed its check. With La, Al and Y, mean shifts from the blank were 0.37 V off, where predicting no shift gives 0.29, though the three came out in the measured order. From the stack with no layer, which wasn't the check's zero, they were 0.20 V off. The measured values were interpolated or scaled from other doses, and the other elements and quantities are unchecked at this one. No measured shift was compared for Bi.", "limits": "There is no silicon channel, gate metal or fixed charge, and the layer was put at the interface by hand. The potentials have no explicit long-range electrostatics. PET-MAD's energies favour large dipoles more than r²SCAN's do, so it probably exaggerates differences between layers. The slab's free faces can set its gap. The melt's height is fixed by an assumed volume for each oxide, which the added thickness mostly repeats.", "note": "This is one small glass. Its step scatters from glass to glass by 0.6 to 1.2 V, depending on the layer, so only the mean of many is a prediction. A state's shares are as the DFT code divides it among the atoms, and another division would give other shares.", "zero_of_the_shifts": "The blank only adds HfO₂ to HfO₂, which should shift nothing, yet its vacuum step lies 0.41 ± 0.05 V from that of the stack with no layer, for an unknown cause. So the zero of these shifts is unsure by about that much, and those from the blank were mostly more negative than the measured ones.", "threshold_shift_of_all_cells_V": {"mean": -0.987, "standard_error": 0.062, "cells": 127, "mean_from_the_stack_with_no_layer": -0.577}, "r2SCAN": {"vacuum_step_hafnia_less_silica_eV": -1.07, "slab_gap_eV": 2.828, "highest_filled_state_shares": {"Si": 0.03, "O": 0.77, "Hf": 0.0, "Bi": 0.2}, "lowest_empty_state_shares": {"Si": 0.01, "O": 0.42, "Hf": 0.02, "Bi": 0.54}, "threshold_shift_V": -0.278, "largest_force_left_eV_per_angstrom": 0.246, "dopants": {"Bi": {"effective_coordination_number": 3.58, "oxygen_bond_angstrom": 2.185, "share_of_its_oxygens_on_Si": 0.48, "share_of_its_oxygens_on_Hf": 0.31}}, "Si_O_Si_bridges": 40, "oxygens_on_one_Si": 16, "O_O_bonds": 0}, "structure_from_the_learned_potentials": {"cell_angstrom": [10.5, 10.5, 31.0], "elements": "Si O Si Si Si O O O O Si O O Si O O O O O Si O O Si O O Si Si O Si O Si O O O O Si O O Si O Si O O O Si Si O Si Si Si O Si O O O Si O O O O O O O O Si O O O O O Si O O O Hf Hf Hf Hf Hf Hf O Hf O Hf O O O O O Hf Hf O O O O Hf O O O Hf O O O O O Hf O O O O Hf Hf Hf Hf O O O O O O O O Hf O Hf O O O Hf O O O O Hf O O O O Hf O Hf O O Hf O O O O O Bi Bi Bi O O O Bi Bi O O O Bi O Bi O O Bi O Bi O Bi Bi O Bi O O", "tags": "111101100011101111100011001001100010010001111001001111000110010000110111121221211111212122211222211112121211212212112211112112211122112222221222111111111111111111111111111111", "positions_angstrom": [[10.05, 9.332, 13.067], [9.838, 9.964, 11.586], [7.207, 6.496, 18.606], [2.668, 7.885, 9.209], [8.864, 7.868, 6.262], [10.356, 2.535, 12.005], [1.313, 4.7, 11.438], [5.533, 2.681, 6.599], [7.373, 4.471, 5.959], [2.384, 2.802, 8.814], [2.42, 10.448, 11.375], [9.312, 4.329, 10.279], [5.3, 5.229, 11.726], [10.433, 10.126, 8.49], [3.409, 9.26, 8.865], [8.652, 0.939, 9.735], [8.033, 8.762, 10.267], [3.261, 1.857, 9.766], [7.393, 7.814, 9.115], [9.747, 3.645, 5.31], [7.304, 3.575, 8.403], [9.928, 2.061, 5.69], [5.697, 6.765, 12.21], [1.065, 8.775, 12.967], [4.35, 5.27, 8.719], [6.373, 3.944, 7.109], [2.284, 7.859, 10.783], [0.784, 9.171, 7.478], [3.167, 4.187, 8.6], [2.273, 4.839, 12.767], [1.925, 3.672, 13.83], [6.188, 0.344, 5.58], [8.029, 0.079, 7.426], [1.421, 7.861, 8.163], [0.236, 3.612, 10.855], [2.064, 2.247, 7.351], [4.922, 0.519, 7.933], [6.813, 5.183, 16.038], [10.311, 8.581, 6.341], [8.949, 4.845, 6.092], [3.718, 6.763, 8.798], [3.68, 8.815, 12.946], [5.216, 5.401, 16.022], [8.425, 4.72, 8.951], [4.908, 9.798, 8.997], [1.906, 10.106, 6.794], [2.13, 1.106, 6.218], [8.426, 10.28, 10.876], [5.07, 1.144, 6.433], [5.334, 5.141, 7.45], [3.692, 0.93, 11.016], [8.481, 7.463, 18.497], [7.423, 0.385, 11.955], [7.644, 6.158, 9.469], [7.746, 10.481, 5.82], [3.649, 1.097, 5.634], [9.071, 6.394, 5.586], [5.144, 5.034, 10.119], [1.594, 2.599, 18.311], [9.815, 1.931, 7.319], [0.899, 1.515, 5.219], [4.959, 10.481, 10.47], [9.45, 4.824, 7.649], [9.256, 0.728, 8.258], [8.181, 7.773, 7.746], [7.981, 8.925, 5.38], [3.856, 4.894, 12.399], [6.645, 4.458, 12.259], [8.751, 1.072, 5.103], [2.364, 8.943, 12.022], [5.942, 8.526, 8.855], [0.933, 2.998, 9.531], [0.066, 6.315, 20.373], [7.088, 9.137, 25.468], [5.298, 7.582, 20.674], [8.838, 6.553, 24.369], [5.336, 1.301, 24.367], [3.576, 4.815, 21.737], [5.336, 6.55, 24.37], [8.865, 3.711, 22.049], [7.105, 4.775, 21.814], [3.657, 3.496, 20.146], [8.782, 2.241, 20.532], [5.531, 2.234, 18.268], [1.835, 10.432, 25.838], [7.109, 3.445, 20.251], [0.091, 5.144, 23.89], [1.855, 6.25, 22.213], [0.087, 9.14, 25.469], [1.836, 6.551, 24.374], [0.084, 10.394, 23.885], [1.897, 1.034, 22.195], [10.364, 3.67, 20.044], [3.585, 10.389, 23.883], [0.087, 3.887, 25.471], [7.088, 2.414, 24.079], [1.834, 2.738, 25.894], [5.388, 6.27, 22.205], [8.914, 7.619, 20.622], [5.334, 3.75, 21.979], [8.787, 6.287, 22.23], [8.838, 7.988, 25.896], [8.874, 2.266, 18.32], [5.336, 10.43, 25.84], [7.074, 10.15, 21.783], [0.088, 7.67, 24.079], [1.778, 3.734, 21.789], [1.884, 6.197, 13.592], [8.835, 10.43, 25.844], [3.563, 10.233, 21.732], [8.838, 1.302, 24.368], [3.587, 9.137, 25.467], [0.148, 10.212, 21.74], [1.837, 7.991, 25.897], [5.315, 1.053, 22.129], [0.106, 1.108, 20.32], [7.089, 10.387, 23.883], [3.586, 7.663, 24.082], [7.196, 6.089, 20.2], [9.946, 2.669, 14.965], [7.044, 8.607, 20.424], [5.372, 2.318, 20.347], [0.086, 2.422, 24.076], [1.915, 2.289, 20.282], [7.135, 0.911, 20.23], [7.088, 7.664, 24.08], [8.834, 5.18, 25.84], [1.808, 7.459, 20.484], [8.812, 1.033, 22.228], [7.35, 5.262, 17.593], [5.337, 2.738, 25.893], [3.583, 5.137, 23.887], [0.064, 4.883, 21.781], [6.179, 8.732, 14.495], [7.084, 5.138, 23.885], [3.586, 2.414, 24.08], [5.335, 5.179, 25.843], [3.585, 3.886, 25.47], [8.838, 2.738, 25.896], [1.834, 1.303, 24.365], [1.887, 9.005, 21.834], [5.337, 7.989, 25.894], [7.087, 3.886, 25.468], [1.837, 5.181, 25.85], [3.592, 6.276, 20.276], [10.288, 7.454, 15.744], [9.825, 10.378, 14.254], [0.081, 8.811, 20.065], [8.101, 6.206, 12.224], [0.389, 8.704, 17.667], [5.716, 0.182, 13.222], [1.954, 10.104, 17.535], [8.92, 8.133, 13.346], [3.688, 8.794, 19.934], [7.12, 1.801, 17.063], [10.413, 3.654, 17.918], [3.546, 0.958, 20.102], [1.734, 7.27, 18.396], [5.68, 7.122, 18.515], [4.63, 7.35, 14.168], [8.926, 9.069, 22.011], [3.87, 6.172, 17.624], [3.87, 8.001, 16.634], [7.333, 3.676, 15.663], [0.331, 5.544, 14.926], [4.22, 1.683, 12.308], [8.222, 8.383, 15.37], [6.805, 1.325, 14.65], [3.897, 9.782, 17.945], [0.903, 1.768, 13.766], [7.518, 6.321, 15.108], [8.151, 2.793, 13.731], [5.211, 9.033, 22.054], [9.388, 5.082, 13.446]]}, "structure_after_r2SCAN": {"cell_angstrom": [10.5, 10.5, 31.0], "elements": "Si O Si Si Si O O O O Si O O Si O O O O O Si O O Si O O Si Si O Si O Si O O O O Si O O Si O Si O O O Si Si O Si Si Si O Si O O O Si O O O O O O O O Si O O O O O Si O O O Hf Hf Hf Hf Hf Hf O Hf O Hf O O O O O Hf Hf O O O O Hf O O O Hf O O O O O Hf O O O O Hf Hf Hf Hf O O O O O O O O Hf O Hf O O O Hf O O O O Hf O O O O Hf O Hf O O Hf O O O O O Bi Bi Bi O O O Bi Bi O O O Bi O Bi O O Bi O Bi O Bi Bi O Bi O O", "tags": "111101100011101111100011001001100010010001111001001111000110010000110111121221211111212122211222211112121211212212112211112112211122112222221222111111111111111111111111111111", "positions_angstrom": [[10.096, 9.261, 13.024], [9.898, 10.025, 11.612], [7.304, 6.684, 18.26], [2.668, 7.882, 9.2], [8.864, 7.868, 6.262], [10.394, 2.487, 11.968], [1.276, 4.675, 11.379], [5.533, 2.681, 6.599], [7.373, 4.471, 5.959], [2.384, 2.802, 8.814], [2.362, 10.433, 11.268], [9.292, 4.267, 10.263], [5.282, 5.08, 11.667], [10.433, 10.126, 8.49], [3.436, 9.249, 8.893], [8.669, 0.945, 9.743], [8.124, 8.767, 10.257], [3.273, 1.866, 9.745], [7.434, 7.81, 9.14], [9.747, 3.645, 5.31], [7.304, 3.575, 8.403], [9.928, 2.061, 5.69], [5.604, 6.643, 12.071], [1.15, 8.834, 13.003], [4.35, 5.27, 8.719], [6.373, 3.944, 7.109], [2.228, 7.839, 10.761], [0.784, 9.171, 7.478], [3.167, 4.187, 8.6], [2.271, 4.8, 12.666], [1.916, 3.672, 13.783], [6.188, 0.344, 5.58], [8.029, 0.079, 7.426], [1.421, 7.861, 8.163], [0.21, 3.576, 10.811], [2.064, 2.247, 7.351], [4.922, 0.519, 7.933], [6.812, 5.166, 15.735], [10.311, 8.581, 6.341], [8.949, 4.845, 6.092], [3.718, 6.763, 8.798], [3.749, 8.846, 12.785], [5.226, 5.389, 15.854], [8.42, 4.719, 8.951], [4.928, 9.813, 9.02], [1.906, 10.106, 6.794], [2.13, 1.106, 6.218], [8.475, 10.273, 10.876], [5.07, 1.144, 6.433], [5.334, 5.141, 7.45], [3.637, 0.938, 11.003], [8.526, 7.728, 18.18], [7.459, 0.334, 11.971], [7.669, 6.158, 9.476], [7.746, 10.481, 5.82], [3.649, 1.097, 5.634], [9.071, 6.394, 5.586], [5.189, 4.937, 10.059], [1.65, 2.709, 17.987], [9.815, 1.931, 7.319], [0.899, 1.515, 5.219], [4.95, 10.527, 10.488], [9.45, 4.824, 7.649], [9.256, 0.728, 8.258], [8.181, 7.773, 7.746], [7.981, 8.925, 5.38], [3.822, 4.728, 12.269], [6.554, 4.29, 12.302], [8.751, 1.072, 5.103], [2.376, 8.956, 11.953], [5.984, 8.557, 8.917], [0.922, 2.958, 9.505], [0.126, 6.483, 20.04], [7.145, 9.31, 25.138], [5.343, 7.77, 20.343], [8.895, 6.726, 24.039], [5.392, 1.474, 24.036], [3.616, 4.994, 21.415], [5.392, 6.724, 24.04], [8.918, 3.885, 21.741], [7.161, 4.952, 21.485], [3.688, 3.682, 19.832], [8.836, 2.415, 20.235], [5.524, 2.41, 17.998], [1.891, 10.605, 25.508], [7.149, 3.592, 19.958], [0.148, 5.318, 23.56], [1.917, 6.428, 21.878], [0.144, 9.313, 25.139], [1.892, 6.724, 24.044], [0.14, 10.567, 23.555], [1.949, 1.212, 21.867], [10.423, 3.815, 19.718], [3.641, 10.562, 23.552], [0.144, 4.061, 25.141], [7.144, 2.588, 23.749], [1.891, 2.911, 25.564], [5.463, 6.45, 21.851], [8.974, 7.781, 20.298], [5.372, 3.938, 21.665], [8.842, 6.459, 21.905], [8.895, 8.162, 25.566], [8.898, 2.35, 18.069], [5.392, 10.603, 25.509], [7.126, 10.314, 21.454], [0.144, 7.843, 23.749], [1.822, 3.912, 21.483], [1.97, 6.198, 13.454], [8.891, 10.604, 25.513], [3.61, 10.411, 21.412], [8.894, 1.475, 24.038], [3.644, 9.311, 25.137], [0.201, 10.376, 21.42], [1.893, 8.164, 25.567], [5.372, 1.226, 21.803], [0.154, 1.265, 20.009], [7.145, 10.561, 23.553], [3.642, 7.837, 23.751], [7.369, 6.212, 19.828], [10.013, 2.521, 14.977], [7.094, 8.755, 20.129], [5.392, 2.502, 20.06], [0.143, 2.595, 23.746], [1.948, 2.465, 19.977], [7.181, 1.051, 19.875], [7.144, 7.837, 23.75], [8.89, 5.353, 25.51], [1.853, 7.637, 20.164], [8.848, 1.194, 21.9], [7.529, 5.534, 17.168], [5.393, 2.911, 25.563], [3.64, 5.31, 23.557], [0.108, 5.051, 21.449], [6.262, 8.733, 14.12], [7.141, 5.311, 23.555], [3.642, 2.588, 23.749], [5.391, 5.352, 25.513], [3.642, 4.059, 25.14], [8.895, 2.912, 25.566], [1.89, 1.476, 24.035], [1.946, 9.176, 21.515], [5.394, 8.162, 25.564], [7.144, 4.059, 25.138], [1.893, 5.354, 25.52], [3.641, 6.447, 19.93], [10.255, 7.504, 15.597], [9.687, 10.124, 14.333], [0.149, 8.985, 19.744], [8.025, 6.056, 12.434], [0.416, 8.904, 17.375], [5.712, 0.2, 13.178], [2.014, 10.259, 17.138], [9.035, 8.009, 13.18], [3.738, 8.975, 19.598], [7.129, 1.652, 17.017], [10.43, 3.672, 17.542], [3.581, 1.128, 19.781], [1.771, 7.465, 18.077], [5.752, 7.239, 18.223], [4.683, 7.331, 13.954], [8.983, 9.236, 21.68], [3.876, 6.315, 17.383], [3.96, 8.14, 16.381], [7.338, 3.63, 15.533], [0.446, 5.642, 14.858], [4.026, 1.675, 12.345], [8.287, 8.534, 15.147], [6.923, 1.19, 14.682], [3.939, 9.95, 17.613], [1.004, 1.794, 13.681], [7.377, 6.234, 14.6], [8.209, 2.691, 13.742], [5.249, 9.206, 21.727], [9.534, 4.964, 13.466]]}, "run_times": ["melt and quench of 2 cells with the learned potential PET-MAD, 64 runs (174 atoms): 2,103 to 5,799 s each on 4 vCPUs (AMD EPYC, Intel Xeon).", "r²SCAN relaxation, 127 runs (174 atoms): 125 to 728 s each on 16 vCPUs (AMD EPYC, Intel Xeon).", "HSE06 single point, 4 runs (174 atoms): 515 to 901 s each on 16 vCPUs (AMD EPYC)."]}